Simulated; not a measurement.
{"formula": "Hg2USe2", "space_group": "C2/m", "property": "optical response and colour of a metal", "method": {"name": "r²SCAN+rVV10", "program": "dft", "known_error": "In our tests on 21 metals, its reflectance near 633 nm missed the measured one by 4 percentage points in the median, but by 19 to 28 in copper, TiN and AuAl₂, and in an earlier test by 38 in VN."}, "notes": ["The spectrum is that of independent particles, without local fields or spin–orbit coupling. The free electrons' damping isn't calculated, but taken as 0.1 eV. The transitions between bands are smeared by 0.1 eV, and their lifetimes, which would smooth peaks and dips, are left out.", "A reflectance is a flat surface's at normal incidence, and the colour is that of its mirror reflection in daylight. They and ε are means over polarisations. The film is free-standing and has that mean ε, and the sunlight is AM1.5G. The sphere is far smaller than the wavelength, and a value for a range is a mean over photon energy.", "The lowest plasmon is taken as the first energy at which ε₁ rises through zero with an ε₂ under 2, or under 5 if that zero is sharp. The strongest peak of energy loss can lie far higher. Over 8 eV ε₁ often grazes zero, so the plasmon can be many eV wide, and another zero could have counted. Its energy hasn't been tested against measurement.", "The remaining notes are on the crystal's structure and ground state.", "A partly filled 5f shell has several states in r²SCAN, and a calculation can end in one that is up to 0.1 eV per atom above the lowest, with another gap and another ranking of the magnetic orders. In our tests, r²SCAN's volumes for metals with moments on uranium ran from 4% too small to 7% too large.", "DFT can miss strong correlation in the 5f bands of uranium, so the real states at the Fermi level may be quite different.", "r²SCAN+rVV10 can give a metal moments that are too large, or that the real one lacks, and can choose the wrong order."], "caution": "The crystal's structure or ground state is in some doubt; see the notes after the results.", "values": {"unscreened_plasma_energy_of_free_electrons_eV": 2.35, "least_unscreened_plasma_energy_over_polarisations_eV": 1.52, "polarisation_of_plasmon_and_onset": "in the direction in which the crystal conducts best", "lowest_plasmon_eV": 12.84, "interband_onset_eV": null, "reflectance_percent": {"450 nm": 38, "550 nm": 35, "633 nm": 34, "650 nm": 34}, "permittivity_at_633_nm": {"ε1": 10, "ε2": 7.9}, "interband_ε2": {"0.5 eV": 6.9, "0.75 eV": 6.5, "1 eV": 5.9, "1.25 eV": 4.6, "1.5 eV": 4.9, "2 eV": 8.1, "3 eV": 9.8, "5 eV": 8.0}, "colour_CIELAB": {"L*": 66, "a*": 1, "b*": -3, "C*": 3}, "sunlight_absorbed_by_an_opaque_piece_percent": 66, "daylight_through_a_10_nm_film_percent": 41, "width_of_hyperbolic_range_eV": 0.02, "absorption_of_a_small_sphere_in_water_um2_per_um3": {"400 to 700 nm": 11, "700 to 1350 nm": 5.0}, "mean_interband_ε2_from_800_to_2500_nm": 5.6}, "structure": {"cell": {"a": 7.5, "b": 4.28, "c": 9.159, "beta": 106.05}, "sites": [["Hg", "4i", 0.1377, 0, 0.4176], ["U", "2a", 0, 0, 0], ["Se", "4i", 0.3899, 0, 0.1687]], "relaxed_in": "r²SCAN+rVV10", "starting_structure": "a calculated one from the Alexandria database"}, "ground_state": {"method": "r²SCAN+rVV10", "program": "dft", "energy_above_hull_meV_per_atom": 95, "magnetic_order": "ferromagnetic", "kind_of_order_is_decided_in_this_method": false}, "notes_on_the_results": {"notes": ["The free electrons' plasma energy is 2.35 eV (2.9 along b, 2.4 along a and 1.5 perpendicular to the ab plane). The plasmon is given for light polarised in the direction in which the crystal conducts best. That polarisation's ε₁ first rises through zero at 0.94 eV, but with an ε₂ of 6.2 that is too damped to count as a plasmon. The lowest zero that is sharp, or has little loss, is the plasmon at 12.84 eV.", "Up to 8 eV, the mean ε₂ of the transitions between bands has local peaks of 11 at 2.6 eV and 14 at 3.9 eV. For light polarised in the direction in which the crystal conducts best, the ε₂ of the transitions between bands is already over 1 at 0.3 eV, the lowest energy that is looked at, so no onset is given. A clear window, in which it stays under 1 just above the plasmon, is looked for only where the plasmon lies under 5 eV.", "At 633 nm, depending on the polarisation, the reflectance runs from 33 to 35%, a contrast of 3 points by the unrounded values.", "Between 0.5 and 5 eV, a small sphere of it in water absorbs with its most prominent peak at 0.86 eV, where its cross-section for each volume is 7.1 μm² per μm³ and ε is −2.1 + 6.6i for the polarisation that absorbs most. By 5 eV that cross-section has risen further, to 63. The sphere's plasmon needs ε₁ near −3.5 and a small ε₂.", "From 3.98 eV to 5.07 eV, ε₁ is negative for one polarisation and positive for another, and that is the widest of several such stretches. But to count as hyperbolic it has to be larger in size than ε₂ in both, and no such range is 0.05 eV wide. Within that stretch it comes nearest at 4.48 eV, where ε is −2.8 + 9.0i along a and 3.5 + 7.6i perpendicular to the ab plane.", "These are the figures of the magnetic order that is given, and can change much with that order. The plasma energy and colour can be far off if the moments are false. Correlation, which makes the electrons of a narrow f band heavier, is left out, so the real plasma energies are probably lower. r²SCAN+rVV10 misplaces the f levels of uranium, so the transitions from or to them are unreliable.", "The remaining notes are on the crystal's structure and ground state.", "The crystal's relaxation moved far from the starting structure.", "The crystal's structure is within 0.1 Å of space group R-3m.", "The crystal's strongest bonds, judged by their lengths, formed layers before its relaxation, and now form a three-dimensional network.", "The ground state's moments on uranium are the spins alone, without the orbital moments that spin–orbit coupling brings. The real moments on uranium, and their order, may be quite different, and in many such metals they vanish.", "The magnetic order is undecided, since the lowest states are too close to rank with confidence."]}, "run_times": {"this_property": ["r²SCAN+rVV10 single point with independent-particle optics (5 atoms, 784 k-points, 51 empty bands, k·p interpolation between the k-points, spin-polarised): 81 min on 16 vCPUs (Intel Xeon)."]}}